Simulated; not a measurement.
{"formula": "La4SnSbSe2", "space_group": "P2/m", "property": "relaxed structure and formation energy", "method": {"name": "r²SCAN+rVV10", "program": "dft"}, "notes": ["A learned potential took the relaxation's first steps, and DFT finished it. No distortion of lower symmetry was looked for, except any that an order of spins or orbitals brings, so the crystal may be unstable against one.", "The values with spin–orbit coupling rest on a further run, with no atom moved. All the others leave it out.", "The hull is built from a list of measured and predicted phases of these elements, in the same method. Most of those were relaxed by a learned potential and then loosely by DFT, which in a few left the potential's cell as it was.", "The states at the Fermi level are averaged over about 0.1 eV.", "A label such as La1 counts that element's sites, in the structure's order.", "Our list of phases has no other structure of this formula, so none was compared."], "values": {"formation_energy_eV_per_atom": -1.752, "energy_above_hull_meV_per_atom": 15, "cohesive_energy_eV_per_atom": 5.32, "band_gap_eV": 0.0, "states_at_fermi_level_per_eV_per_atom": 0.31, "unenhanced_sommerfeld_coefficient_mJ_per_K2_per_mol_of_atoms": 0.72, "density_g_per_cm3": 6.24, "volume_Å3_per_atom": 31.76, "magnetic_order": "none", "formation_energy_with_spin_orbit_eV_per_atom": -1.755, "band_gap_with_spin_orbit_eV": 0.0, "states_at_fermi_level_with_spin_orbit_per_eV_per_atom": 0.31, "dimensions_of_bonding": 3, "is_polar": false, "nearest_neighbours_Å": {"La–Se": 3.13, "La–Sn": 3.18, "La–Sb": 3.2}, "neighbours": {"La1": "3 Se (2 at 3.13 and 1 at 3.15 Å), 1 Sn at 3.18 Å and 2 Sb at 3.20 Å", "La2": "3 Se (1 at 3.13 and 2 at 3.15 Å), 2 Sn at 3.19 Å and 1 Sb at 3.20 Å", "Sn": "6 La (2 at 3.18 and 4 at 3.19 Å) [octahedron]", "Sb": "6 La at 3.20 Å [octahedron]", "Se1": "6 La at 3.13 Å [SeLa₆ octahedron]", "Se2": "6 La at 3.15 Å [SeLa₆ octahedron]"}, "lowest_mixture_of_other_formulas": [{"formula": "La4SnSe3", "space_group": "I4/mmm", "share_of_atoms": 0.6, "formation_energy_eV_per_atom": -1.958, "structure_is_from": "Alexandria"}, {"formula": "La6Sb5Se", "space_group": "C2/m", "share_of_atoms": 0.3, "formation_energy_eV_per_atom": -1.66, "structure_is_from": "Alexandria"}, {"formula": "LaSn", "space_group": "Cmcm", "share_of_atoms": 0.1, "formation_energy_eV_per_atom": -0.943, "structure_is_from": "the Materials Project"}], "energy_above_that_mixture_meV_per_atom": 15}, "structure": {"cell": {"a": 7.694, "b": 4.502, "c": 7.791, "beta": 109.69}, "sites": [["La", "2m", 0.2565, 0, 0.7543], ["La", "2n", 0.2559, 0.5, 0.2502], ["Sn", "1a", 0, 0, 0], ["Sb", "1f", 0, 0.5, 0.5], ["Se", "1e", 0.5, 0.5, 0], ["Se", "1g", 0.5, 0, 0.5]], "relaxed_in": "r²SCAN+rVV10", "before_relaxation": {"source": "a calculated one from the Alexandria database", "space_group": "P2/m", "cell": {"a": 7.723, "b": 4.507, "c": 7.804, "beta": 109.66}, "sites": [["La", "2m", 0.2575, 0, 0.754], ["La", "2n", 0.2572, 0.5, 0.2513], ["Sn", "1a", 0, 0, 0], ["Sb", "1f", 0, 0.5, 0.5], ["Se", "1e", 0.5, 0.5, 0], ["Se", "1g", 0.5, 0, 0.5]]}}, "notes_on_the_results": {"notes": ["Through its 3 Se, each La shares edges with 3 La, and corners with 9 La (La–Se–La 91 to 180°). That count leaves out Sn and Sb.", "The formation energy is relative to double hcp La, grey Sn, rhombohedral Sb and trigonal Se.", "No lower state came from starting with parallel spins."], "on_the_method": {"known_error": "On compounds with a large volume per atom in our tests, it missed measured formation enthalpies by 0.06 eV per atom and volumes by 1.7% on average. Its competing phases and elements may have used any of our builds. Put on one zero, their energies agreed within 0.13 meV per atom in nine of ten, but about one magnetic run in fifty ended in another state."}}, "run_times": {"relaxation_and_ground_state": ["The learned potential PET-MAD, first guess at the structure, which DFT may not use (8 atoms): 11 s on 4 vCPUs (AMD EPYC).", "r²SCAN+rVV10 single point, 2 runs (8 atoms): 17 s (36 k-points, spin-polarised) and 18 s (120 k-points, light settings) on 4 vCPUs.", "r²SCAN+rVV10 single point, 3 runs (8 atoms): from 10 s (120 k-points, spin-polarised, light settings) to 14 s (336 k-points) on 16 vCPUs (AMD EPYC), summing to 34 s.", "r²SCAN+rVV10 relaxation (8 atoms, 144 k-points, 5 steps): 15 s on 16 vCPUs (AMD EPYC).", "r²SCAN+rVV10 single point with band energies (8 atoms, 180 k-points, bands at 265 k-points): 17 s on 16 vCPUs (AMD EPYC).", "r²SCAN+rVV10 single point with density of states (8 atoms, 80 k-points, 640-point k-mesh for the density of states): 13 s on 16 vCPUs (AMD EPYC).", "r²SCAN+rVV10+SOC single point with density of states (8 atoms, 80 k-points, 640-point k-mesh for the density of states): 44 s on 16 vCPUs (AMD EPYC).", "Together these used 36 vCPU-minutes."]}}